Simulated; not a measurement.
{"formula": "FeSi4As4", "space_group": "P1", "property": "electric field gradients and quadrupole couplings", "method": {"name": "r²SCAN", "program": "dft", "known_error": "In our tests on 74 crystals, 83 quadrupole couplings of various elements lay typically 10% from the measured ones, and within 25% four times in five, though small ones can be far off."}, "notes": ["The gradients are for atoms at rest. Vzz is the tensor's principal value of largest size. A coupling is the size of eQVzz/h, for the isotope's tabulated quadrupole moment Q (Stone, IAEA, INDC(NDS)-0833, 2021). A site's number counts its element's sites in the structure's order.", "The remaining notes are on the crystal's structure and ground state.", "r²SCAN puts the magnetic metals Cr, Fe and Co too low in energy beside many of their compounds, so one that has been made can seem unstable, most of all where that element is among its competing phases.", "The gap in r²SCAN is typically 20 to 30% too narrow, by our tests."], "values": {"sites": {"Fe": {"Vzz_1e21_V_per_m2": 2.61, "asymmetry": 0.39}, "Si1": {"Vzz_1e21_V_per_m2": 1.52, "asymmetry": 0.2}, "Si2": {"Vzz_1e21_V_per_m2": -5.61, "asymmetry": 0.44}, "Si3": {"Vzz_1e21_V_per_m2": -5.07, "asymmetry": 0.27}, "Si4": {"Vzz_1e21_V_per_m2": -5.25, "asymmetry": 0.09}, "As1": {"Vzz_1e21_V_per_m2": -6.38, "asymmetry": 0.35, "Vzz_axis": "at 67° to its shortest bond (to Si)", "isotope": "75As", "quadrupole_coupling_size_MHz": 47.9, "highest_NQR_line_MHz": 24.5}, "As2": {"Vzz_1e21_V_per_m2": -6.87, "asymmetry": 0.54, "Vzz_axis": "towards a neighbouring Fe", "isotope": "75As", "quadrupole_coupling_size_MHz": 51.7, "highest_NQR_line_MHz": 27.1}, "As3": {"Vzz_1e21_V_per_m2": 8.69, "asymmetry": 0.72, "Vzz_axis": "towards a neighbouring Si", "isotope": "75As", "quadrupole_coupling_size_MHz": 65.4, "highest_NQR_line_MHz": 35.4}, "As4": {"Vzz_1e21_V_per_m2": 5.5, "asymmetry": 0.63, "Vzz_axis": "towards a neighbouring Si", "isotope": "75As", "quadrupole_coupling_size_MHz": 41.3, "highest_NQR_line_MHz": 22.0}}}, "structure": {"cell": {"a": 5.073, "b": 5.781, "c": 6.3, "alpha": 85.16, "beta": 68.42, "gamma": 70.17}, "sites": [["Fe", "1a", 0, 0, 0], ["Si", "1a", 0.2402, 0.3536, 0.4351], ["Si", "1a", 0.3345, 0.6206, 0.8926], ["Si", "1a", 0.6936, 0.7943, 0.2132], ["Si", "1a", 0.8551, 0.98, 0.7082], ["As", "1a", 0.1617, 0.0223, 0.3142], ["As", "1a", 0.3335, 0.2321, 0.7744], ["As", "1a", 0.6372, 0.4163, 0.1194], ["As", "1a", 0.7621, 0.6573, 0.5694]], "relaxed_in": "r²SCAN", "starting_structure": "a calculated one from the Alexandria database"}, "ground_state": {"method": "r²SCAN", "program": "dft", "energy_above_hull_meV_per_atom": 82, "magnetic_order": "none"}, "notes_on_the_results": {"notes": ["By Löwdin's projections, As1's p orbital along the axis of Vzz holds 1.30 electrons, and the two across it 1.13 each on average; As2's p orbital along the axis of Vzz holds 1.30 electrons, and the two across it 1.12 each on average; As3's p orbital along the axis of Vzz holds 1.09 electrons, and the two across it 1.22 each on average. These counts move charge from anions to cations, so they compare only between sites with like neighbours, and to about 0.03 electron. In our tests an imbalance of under 0.2 electron followed the gradient poorly."]}, "run_times": {"this_property": ["r²SCAN single point with electric field gradients (9 atoms, 280 k-points): 13 s on 16 vCPUs (AMD EPYC).", "r²SCAN single point (9 atoms, 280 k-points): 16 s on 16 vCPUs (AMD EPYC).", "Together these used 7.7 vCPU-minutes."]}}